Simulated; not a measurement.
{"step": "Ir(EtCp)(CO)2* → Ir(EtCp)(CO)* + CO*", "abbreviations": {"EtCp": "ethylcyclopentadienyl, C7H9"}, "face": "Ir(111)", "about": "Part of a network of reactions for the thermal atomic layer deposition of Ir on itself. The slab was cut from the crystal at rev-vdW-DF2's lattice (a = 3.859 Å), and is 11.1 Å thick, with its lowest 67% of atoms held. In rev-vdW-DF2's tests of this slab with Cl, CO and an adatom, a finer k-mesh than the energies' moved an energy of adsorption by up to 0.02 eV (1.0%), a wider cell (where the site was the same) by 0.05 eV (2.3%), and more held layers by 0.06 eV (2.9%), where the percentages are of those energies' mean size.", "method": "Plane-wave PAW DFT in our DFT code. rev-vdW-DF2 made the structures and vibrations, from starts that learned potentials proposed, and r²SCAN+rVV10, optB88-vdW and RPBE are single points on those structures. optB88-vdW is close kin to rev-vdW-DF2, so their agreement shows little, and RPBE has no dispersion, so it binds large fragments too weakly. A star marks what is adsorbed. Each fragment is alone in its cell on a clean face, where a film that grows is crowded and rough. Energies are electronic, with no zero-point energy unless they say so. The slab is Ir150, with its lowest 100 atoms held, in a cell of 1.61 nm² by 30 Å, with a dipole correction. Its k-mesh is 2×2 shifted for structures and 3×3 shifted for energies, which are extrapolated from a Gaussian smearing of 0.2 eV. Each energy had a search for lower electronic states. rev-vdW-DF2's also tested for a magnet, and the other methods have spin only where it found one. Wavenumbers are with the slab held still, so by the reduced mass the stretch of a bond to one of its atoms is too low, by up to about half where that atom is much the lighter. Reactants and products are each at their lowest found, and apart, from runs that aren't among those timed here. For a metal complex that any cycle doses, a whole silane, H2, O2, O3 and N2O, that is only among the forms in which it lands from the gas. Free molecules and solids were relaxed in rev-vdW-DF2 too, in cells and meshes of their own, and each method has one cutoff for them and the slab. Atoms count as bonded within 1.22 times the sum of their covalent radii plus 0.1 Å, and hollows of different stacking aren't told apart.", "search": "The learned potential PET-MAD began 18 scans and 40 guesses with the bonds half made, and refined the lowest, which it also tried at 24 other places. Another learned potential climbed from 32 copies of the lowest tops. DFT tried 4 of the lowest paths, and a lower one may exist. Moves between sites and conformers are taken to be faster than the step. One calculator jumped between all these structures, which is the likely cause of any warning on its trajectory's energy.", "known_errors": ["Against 15 barriers of small molecules on Ru, Rh, Ir and NiAl, derived from measurements (three are those of functionals that match molecular beams, one of them RPBE), the mean absolute error was 0.41 eV (46% of the mean size) in rev-vdW-DF2, 0.50 (55%) in r²SCAN+rVV10, 0.35 (39%) in optB88-vdW and 0.16 (18%) in RPBE. On average rev-vdW-DF2 put the 7 from the gas 0.56 eV (77%) too low, the 5 splittings on the surface 0.29 eV (31%) too low and the 3 recombinations 0.28 eV (22%) too high. In rev-vdW-DF2, 29 differences between them of over 0.2 eV (0.87 on average) were 58% off, and 86% had the right sign. So rev-vdW-DF2 missed our pass mark (0.2 eV and 25%, with differences under 50% off and 85% right in sign). RPBE met it. Trends between faces are barely tested. No measured case had a halogen, a precursor or a large ligand, or was on Mo or a silicide.", "In all 26 whole reactions that were checked against tabulated enthalpies (of metal halides, carbonyls and RuO₄), all four methods put the way from the gaseous precursor to the film too far uphill, by a mean 1.6 to 1.9 eV a molecule (47% to 57% of the mean size). Their spread doesn't show this error, and how it's shared among the steps is unknown.", "A random 162 steps were searched again on PET-MAD alone, about three times as hard and from another seed. In rev-vdW-DF2 its top was over 0.1 eV lower (about 14% of a typical barrier) in 24, and that much higher in 11. Only 10 of the lower ones were converged saddles that lead to the products, and those were at most 0.5 eV lower.", "As a test of the program alone, VASP made r²SCAN+rVV10 single points on the same structures for 1099 steps of smaller fragments without spin. Its barriers differed from our DFT code's by a mean 0.004 eV (0.6% of their mean size), and by at most 0.03."], "outcome": "The top is a saddle that was converged on DFT's forces, with a negative curvature along its mode. DFT relaxations from its two sides gave the structures before and after it. Those could stop at 0.05 eV/Å, so either may be a shelf and no true minimum.", "top_above_the_reactants_eV": {"rev-vdW-DF2": 0.19, "r²SCAN+rVV10": 0.17, "optB88-vdW": 0.15, "RPBE": -0.22, "range": "0.41 eV, 225% of their mean size (0.04 eV without RPBE)"}, "top_above_the_free_molecule_eV": {"rev-vdW-DF2": -3.44, "r²SCAN+rVV10": -4.04, "optB88-vdW": -3.43, "RPBE": -1.31, "range": "2.73 eV, 89% of their mean size (0.61 eV without RPBE)", "signs": "agree"}, "reaction_energy_eV": {"rev-vdW-DF2": -0.57, "r²SCAN+rVV10": -0.64, "optB88-vdW": -0.61, "RPBE": -1.18, "range": "0.61 eV, 81% of their mean size (0.07 eV without RPBE)", "signs": "agree"}, "rates": {"about": "By transition-state theory, at kT/h over the highest in free energy of the top and the two sides, with no tunnelling, diffusion or count of equivalent paths. Where two fragments meet, a constant is per site, and is to be multiplied by both coverages. The adsorbate's atoms vibrate harmonically on a rigid slab, with imaginary modes and those under 50 cm⁻¹ raised to that, which understates the entropy of what is loosely bound.", "°C": [200, 300, 400], "forward": {"rev-vdW-DF2_zero_point_change_to_the_top_eV": 0.04, "rev-vdW-DF2_prefactor_over_the_top_at_300_°C_per_s": "9.3e+12", "log10_rate_constant_per_s": {"rev-vdW-DF2": [10.5, 10.9, 11.3], "r²SCAN+rVV10": [10.7, 11.1, 11.4], "optB88-vdW": [11.0, 11.3, 11.6], "RPBE": [13.0, 13.1, 13.1], "range": [2.5, 2.2, 1.8], "range_without_RPBE": [0.5, 0.4, 0.3]}}, "backward": {"rev-vdW-DF2_zero_point_change_to_the_top_eV": -0.02, "rev-vdW-DF2_prefactor_over_the_top_at_300_°C_per_s": "7.2e+11", "log10_rate_constant_per_s": {"rev-vdW-DF2": [4.0, 5.4, 6.3], "r²SCAN+rVV10": [3.5, 4.9, 6.0], "optB88-vdW": [4.0, 5.4, 6.4], "RPBE": [0.0, 2.1, 3.6], "range": [4.0, 3.3, 2.8], "range_without_RPBE": [0.5, 0.5, 0.4]}}, "from_the_gas": {"about": "Of an ideal gas that is trapped at every collision, and then either leaves or takes this step, on 15 sites a nm².", "collisions_per_site_and_s_at_10_Pa": [4400.0, 4000.0, 3700.0], "log10_chance_per_collision": {"rev-vdW-DF2": [0.0, 0.0, 0.0], "r²SCAN+rVV10": [0.0, 0.0, 0.0], "optB88-vdW": [0.0, 0.0, 0.0], "RPBE": [0.0, 0.0, 0.0], "range": [0.0, 0.0, 0.0], "range_without_RPBE": [0.0, 0.0, 0.0]}}}, "in_rev-vdW-DF2": {"apart": {"Ir(EtCp)(CO)2*": "Ir to 3 Ir; C to 1 Ir (×5)", "Ir(EtCp)(CO)*": "Ir to 3 Ir; C to 1 Ir", "CO*": "C to 1 Ir"}, "along_the_path": {"before": {"eV_against_the_top_on_the_structures_mesh": -0.01, "parting_Ir1–C20_Å": 2.16, "bonded": "Ir to 3 Ir; C to 1 Ir (×2)"}, "top": {"eV_against_the_top_on_the_structures_mesh": 0.0, "parting_Ir1–C20_Å": 2.38, "bonded": "Ir to 3 Ir; C to 1 Ir (×2)"}, "after": {"eV_against_the_top_on_the_structures_mesh": -0.38, "parting_Ir1–C20_Å": 3.45, "bonded": "Ir to 3 Ir; C to 1 Ir; C to 2 Ir"}}, "at_the_top": {"bonds_to_the_slab_Å": {"Ir1–Ir(s)": [2.59, 2.74, 2.8], "C18–Ir(s)": [1.96], "C20–Ir(s)": [1.88]}, "own_bonds_Å": {"C2–C6": 1.52, "Ir1–C9": 2.3, "C6–C9": 1.49, "Ir1–C10": 2.24, "C9–C10": 1.44, "Ir1–C12": 2.24, "C10–C12": 1.43, "Ir1–C14": 2.22, "C12–C14": 1.44, "Ir1–C16": 2.26, "C9–C16": 1.44, "C14–C16": 1.43, "Ir1–C18": 2.1, "C18–O19": 1.19, "Ir1–C20": 2.38, "C20–O21": 1.17}, "bader_charge_e": 0.07, "bader_charges_e": {"Ir1": 0.42, "C2": 0.02, "C6": 0.05, "C9": -0.05, "C10": -0.08, "C12": -0.07, "C14": -0.08, "C16": -0.09, "C18": 0.81, "O19": -1.1, "C20": 0.87, "O21": -1.11}, "work_function_eV": {"clean": 5.75, "with_it": 4.71}, "d_band_centre_of_the_bonded_atoms_when_clean_eV": -2.13, "largest_move_of_a_slab_atom_Å": 0.28, "wavenumbers_cm-1": "82i 43 56 61 64 80 89 101 128 155 172 223 234 253 297 315 320 349 401 420 438 462 498 525 549 556 615 744 809 826 837 883 903 919 970 1016 1026 1039 1047 1051 1186 1216 1232 1290 1333 1347 1364 1374 1390 1431 1441 1453 1782 1866 2758 2918 2924 2987 3012 3119 3144 3150 3167", "structure_Å": "Ir1 0.00 0.00 2.30; C2 -3.19 -2.27 3.56; H3 -3.39 -1.43 2.87; H4 -3.89 -3.08 3.30; H5 -3.42 -1.94 4.59; C6 -1.75 -2.75 3.43; H7 -1.58 -3.20 2.43; H8 -1.55 -3.57 4.14; C9 -0.71 -1.71 3.67; C10 -0.89 -0.43 4.32; H11 -1.84 0.00 4.61; C12 0.39 0.19 4.50; H13 0.58 1.16 4.94; C14 1.37 -0.68 3.91; H15 2.44 -0.49 3.85; C16 0.70 -1.84 3.41; H17 1.17 -2.69 2.91; C18 -1.39 1.56 2.17; O19 -1.89 2.22 3.02; C20 1.69 1.66 2.09; O21 2.12 2.19 3.04; Ir(s) 1.49 1.21 0.27; Ir(s) 0.08 -1.20 0.01; Ir(s) -1.35 1.21 0.25"}}, "notes": ["Whatever has over nine atoms other than H is in a wider cell than the rest. Each energy is taken against its own cell's clean slab.", "In RPBE the top lies below the reactants or the products, so the barrier is only the rise to the higher of those."], "doubts": ["Some of these results are doubtful; see the notes after them."], "notes_on_the_results": {"doubts": ["Ir(EtCp)(CO)2* has a ring that lies on the slab, and holds its Ir by only one carbon, so it's well on the way to splitting."]}, "run_times": ["a search for a fragment's poses with the learned potential PET-MAD (171 atoms): 3,372 s on 16 vCPUs (AMD EPYC).", "a search for a step's saddles with the learned potential PET-MAD (171 atoms): 1,848 s on 16 vCPUs (AMD EPYC).", "rev-vdW-DF2 search for a saddle and its ends in our DFT code, with the learned potential PET-MAD choosing the steps, 2 runs (171 atoms): 2,191 to 4,390 s each on 16 vCPUs (AMD EPYC).", "rev-vdW-DF2 relaxation of a slab in our DFT code (150 atoms): 177 s on 16 vCPUs (AMD EPYC).", "a run of our DFT code that needed more memory, 2 runs (150 to 171 atoms): 260 to 338 s each on 16 vCPUs (AMD EPYC).", "rev-vdW-DF2 single point on a slab in our DFT code, with a search for lower electronic states, 2 runs (150 to 171 atoms): 962 to 1,105 s each on 32 vCPUs (AMD EPYC, Intel Xeon).", "r²SCAN+rVV10 single point on a slab in our DFT code, with a search for lower electronic states, 2 runs (150 to 171 atoms): 475 to 1,232 s each on 16 vCPUs (AMD EPYC).", "optB88-vdW single point on a slab in our DFT code, with a search for lower electronic states, 2 runs (150 to 171 atoms): 189 to 391 s each on 16 vCPUs (AMD EPYC).", "RPBE single point on a slab in our DFT code, with a search for lower electronic states, 2 runs (150 to 171 atoms): 123 to 286 s each on 16 vCPUs (AMD EPYC).", "rev-vdW-DF2 single point on a slab in our DFT code, with a search for lower electronic states (150 atoms): 111 s on 16 vCPUs (AMD EPYC).", "searches for saddles and their ends with a learned potential, and not DFT (171 atoms): 13 s on one shared H100.", "rev-vdW-DF2 force constants of an adsorbate by finite differences in our DFT code, 4 runs (171 atoms): 2,390 to 3,120 s each on 16 vCPUs (AMD EPYC, Intel Xeon)."]}